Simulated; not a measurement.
{"property": "core-level binding energies and their shifts (XPS)", "surface": "Si(100)-(2×1), with one OH and one H on each dimer, and every OH on the same side of the row", "species": "Al(NMe2)3 (tris(dimethylamido)aluminium), adsorbed whole. Its Al is bonded to 1 O of the surface. It accepts 1 hydrogen bond.", "structure_from": "r²SCAN+rVV10 in our DFT code relaxed it, after a search with a learned potential. It's the lowest structure found in which the adsorbate stays whole, but the search also met a lower product of a reaction. In that functional it lies at -1.54 eV from the clean slab and the free adsorbate.", "series": ["Core levels after adsorption of compounds of Al on Si(100)-(2×1), with one OH and one H on each dimer, and every OH on the same side of the row, changing the ligands", "Core levels after adsorption of Al(NMe2)3 on Si(100), changing how the surface is ended"], "slab": "The slab was cut from the bulk crystal, with 7 atomic layers and an H-capped back. The lowest 2 layers and their H are held. The best arrangements from annealing with the learned potential PET-MAD-S were at most 0.01 eV lower in DFT. Here its cell has 56 Si, 42 H, 4 O, Al, 6 C and 3 N in all, on 1.18 nm², which makes 0.85 of the added species per nm². The clean face is metastable, as a rearranged form of a slab of 84 atoms lies about 0.8 eV lower in r²SCAN+rVV10.", "definition": "A binding energy is the energy that takes one electron out of that atom's core shell, with the other electrons relaxed and the nuclei held, as in the main line of an X-ray photoelectron spectrum (XPS). It counts from the clean face's vacuum level, with the substrate's own lines held where they are on the clean face, as spectra are aligned in practice. A measured spectrum counts from the sample's Fermi level, and so lies several eV lower, so it's the distances between the lines here, the substrate's included, that compare with one. A shift is this line less the other, so that a positive one is a higher binding energy. Its initial-state part is the change in the depth of the shell's Kohn–Sham level without a hole, and its final-state part is the rest, which is negative where the hole is better screened. Satellites, multiplets and vibrations are left out.", "method": "Plane-wave PAW DFT in VASP 6.6.1, in r²SCAN, HSE06 and PBEsol, all on that one structure, with a cutoff of 450 eV, real-space projectors, Gaussian smearing of 0.05 eV, a shifted 2×2 mesh, and the Coulomb kernel cut off across the vacuum. The PAW files are Si_GW, H, O, Al_GW, C and N_GW. Each energy is the difference of two self-consistent total energies, with and without the hole (ΔSCF). The hole is spherical and has no spin, and the rest of the core is frozen. The runs have no spin. The electron leaves the slab. Our own classical correction turns the thin slab, with a hole in every cell, into a thick solid with one hole. It treats the hole as a charge in a layered dielectric (after Komsa and Pasquarello, Phys. Rev. Lett. 110, 095505, 2013), whose permittivity is the slab's own answer to a field in r²SCAN. With a hole the bands' fillings are held, with few or no empty bands, so VASP's warnings of too few bands and of their order are expected. The energy is minimised until a step gains under 3 meV, or for at most 16 steps (twice, if those still gain over 30), in PBEsol from the ground state's orbitals, and then in each other functional from the last one's. That aims at the state which grows out of the ground state, though where the hole pulls an empty level down, electrons can drift into it. HSE06 took one point of that mesh, plus r²SCAN's change from there to the whole mesh. Charges are Bader's, from critic2, and count the hole's own. They're only a rough guide to a shift, since a hole makes its atom's basin swell, and the border between two atoms of one element moves easily. So a species' gain of Bader electrons overstates what the hole draws from the slab, most of all where its atom is bonded to the surface. A bond here is a distance within about 0.4 Å of the sum of two covalent radii.", "scale": "The calculation gives only differences, so each functional is made to match one measured line of each element, which no shift depends on: Al 2p3/2 at 72.7 eV from the Fermi level in aluminium (as given by Preobrajenski et al., 2021), with HSE06 made to match r²SCAN on AlCl3 gas instead; N 1s at 405.52 eV in NH3 gas (as given by Jana and Herbert, 2023); C 1s at 290.84 eV in CH4 gas (as given by Wang and Chong, 2025); O 1s at 539.9 eV in H2O gas (as given by Ozaki et al., 2016); Si 2p3/2 at 107.1 eV in SiH4 gas (our estimate from the 107.3 eV that Ozaki et al., 2016 give for Si 2p, which we take for the doublet's centre). ", "known_errors": "Our lab check was on bare and ended faces of Si, Ge, diamond and SiC, small organic molecules on Si and Ge, and bare III–V faces. r²SCAN missed 31 measured shifts between two lines of one element in one sample by 0.12 eV on average, or 25% of their mean size (HSE06 by 0.12 eV and PBEsol by 0.14 eV), and by 0.6 at most, and had the right sign in 24 of the 25 of 0.2 eV or more. It missed 6 distances between lines of unlike elements by 0.17 eV on average, or 0.06% (HSE06 by 0.16 eV and PBEsol by 0.24 eV), and by 0.3 at most. In a change of those from one species or surface to another it missed by 0.23 eV, or 25% of the changes' mean size. That met our own marks. It had no case like this one, with such a species on this sort of substrate, so these values' errors may be larger. The scale of Al is set in a metallic crystal, and carries over to other materials less well. On such scales r²SCAN's binding energies of gases were off from measurements by -0.1 to +0.1 eV for Sn, -1.2 to -0.3 eV for Ti, -1.1 to -0.3 eV for Cr, +0.3 to +0.4 eV for Fe and +0.2 to +0.9 eV for Co (at most 0.3%), and no other element was tested. A distance between such a line and another element's has that error too, and shifts between like compounds should be surer. On the molecules by which we chose the PAW files, r²SCAN's shifts differed on average from those of all-electron PySCF, whose whole core relaxes, by 0.15 eV for Al (6%; 6 molecules; 0.09 eV in the final-state part alone), 0.04 eV for N (1%; 8 molecules; 0.02 eV in the final-state part alone), 0.05 eV for C (1%; 10 molecules; 0.03 eV in the final-state part alone), 0.03 eV for O (2%; 8 molecules; 0.05 eV in the final-state part alone) and 0.18 eV for Si (7%; 6 molecules; 0.11 eV in the final-state part alone). In tests on a few insulators and semiconductors, a line moved by 0.03 eV on average and 0.16 at most with the holes twice as far apart, at the same coverage (21 holes, in PBEsol); by 0.03 eV on average and 0.10 at most with a thicker slab (9 holes, in PBEsol); by 0.01 eV on average and 0.08 at most with a finer k-mesh (15 holes, in PBEsol); by 0.03 eV on average and 0.13 at most with a cutoff of 600 eV and exact projectors (9 holes, in r²SCAN). No shift of a surface species from a free molecule was checked against measurements, and such a one also has the error of the face's vacuum level. The lines are for this coverage, and include the field of the species in the other cells. In three PBEsol tests outside metals, a quarter of the coverage moved a line by 0.14 to 0.37 eV, or 14 to 27% of the species' change to the vacuum level. A line also depends on its structure: bonds 0.02 Å shorter moved one molecule's Hf 4f by 0.22 eV.", "substrate": {"about": "Its own lines are of a hole on one atom near the clean slab's middle, which is only 6 Å under its outermost atoms, moved by their initial-state shifts to the mean of that element's atoms there.", "binding_energy_eV": {"Si 2p3/2": {"r²SCAN": 103.57, "HSE06": 103.68, "PBEsol": 103.71}}, "standard_deviation_of_those_atoms'_levels_in_r²SCAN_eV": {"Si": 0.15}, "electronic_permittivity_in_the_slab's_middle_in_r²SCAN": 11.2, "change_of_the_vacuum_level_from_the_clean_face's_in_r²SCAN_eV": 0.3}, "lines": [{"line": "Al 2p3/2", "atom": "Al1", "which_is": "Al in Al(NMe2)3, bonded to 3 N, and to O of the surface", "atoms_like_it_with_itself": 1, "bond_lengths_ang": {"N": [1.8, 1.81, 1.86], "surface O": [1.93]}, "height_over_the_clean_face's_outermost_heavy_atom_ang": 1.8, "binding_energy_eV": {"r²SCAN": 77.48, "HSE06": 77.41, "PBEsol": 77.34}, "shifts": [{"from": "free Al(NMe2)3's Al bonded to 3 N", "eV": {"r²SCAN": -1.19, "HSE06": -1.27, "PBEsol": -1.22}, "initial-state_part_in_r²SCAN_eV": -0.09, "final-state_part_in_r²SCAN_eV": -1.1}], "in_r²SCAN": {"bader_charge_without_and_with_the_hole_e": [2.43, 2.78], "species'_gain_of_bader_electrons_with_the_hole": 0.16, "correction_for_the_hole's_images_already_included_eV": 3.21}}, {"line": "N 1s", "atom": "N2", "which_is": "N in Al(NMe2)3, bonded to 2 C and Al", "atoms_like_it_with_itself": 2, "bond_lengths_ang": {"C": [1.44, 1.45], "Al": [1.8]}, "height_over_the_clean_face's_outermost_heavy_atom_ang": 2.1, "binding_energy_eV": {"r²SCAN": 401.69, "HSE06": 401.69, "PBEsol": 401.85}, "shifts": [{"from": "free Al(NMe2)3's N bonded to 2 C and Al", "eV": {"r²SCAN": -1.75, "HSE06": -1.76, "PBEsol": -1.74}, "initial-state_part_in_r²SCAN_eV": -0.62, "final-state_part_in_r²SCAN_eV": -1.13}], "in_r²SCAN": {"bader_charge_without_and_with_the_hole_e": [-1.53, -1.3], "species'_gain_of_bader_electrons_with_the_hole": 0.1, "range_of_the_like_atoms'_initial-state_shifts_from_this_one_eV": [0.0, 0.06], "correction_for_the_hole's_images_already_included_eV": 3.26}}, {"line": "N 1s", "atom": "N3", "which_is": "N in Al(NMe2)3, bonded to 2 C and Al", "atoms_like_it_with_itself": 1, "bond_lengths_ang": {"C": [1.46, 1.47], "Al": [1.86]}, "hydrogen_bonds": ["accepted from O, 1.56 Å from the H"], "height_over_the_clean_face's_outermost_heavy_atom_ang": 1.5, "binding_energy_eV": {"r²SCAN": 402.37, "HSE06": 402.39, "PBEsol": 402.55}, "shifts": [{"from": "free Al(NMe2)3's N bonded to 2 C and Al", "eV": {"r²SCAN": -1.06, "HSE06": -1.06, "PBEsol": -1.05}, "initial-state_part_in_r²SCAN_eV": 0.19, "final-state_part_in_r²SCAN_eV": -1.25}], "in_r²SCAN": {"bader_charge_without_and_with_the_hole_e": [-1.43, -1.28], "species'_gain_of_bader_electrons_with_the_hole": 0.15, "correction_for_the_hole's_images_already_included_eV": 3.16}}, {"line": "C 1s", "atom": "C4", "which_is": "C in Al(NMe2)3, bonded to 3 H and N", "atoms_like_it_with_itself": 6, "bond_lengths_ang": {"H": [1.09, 1.1, 1.1], "N": [1.45]}, "height_over_the_clean_face's_outermost_heavy_atom_ang": 3.4, "binding_energy_eV": {"r²SCAN": 289.76, "HSE06": 289.75, "PBEsol": 289.76}, "shifts": [{"from": "free Al(NMe2)3's C bonded to 3 H and N", "eV": {"r²SCAN": -1.29, "HSE06": -1.31, "PBEsol": -1.28}, "initial-state_part_in_r²SCAN_eV": -0.34, "final-state_part_in_r²SCAN_eV": -0.95}], "in_r²SCAN": {"bader_charge_without_and_with_the_hole_e": [0.4, -0.76], "species'_gain_of_bader_electrons_with_the_hole": 0.09, "range_of_the_like_atoms'_initial-state_shifts_from_this_one_eV": [-0.13, 0.28], "correction_for_the_hole's_images_already_included_eV": 3.48}}, {"line": "O 1s", "atom": "O5", "which_is": "surface O bonded to H and Si, and to Al of the species", "atoms_like_it_with_itself": 1, "bond_lengths_ang": {"H": [0.98], "Si": [1.73], "species Al": [1.93]}, "hydrogen_bonds": ["donated to O, 2.16 Å from the H"], "height_over_the_clean_face's_outermost_heavy_atom_ang": 0.0, "binding_energy_eV": {"r²SCAN": 537.52, "HSE06": 537.5, "PBEsol": 537.41}, "in_r²SCAN": {"bader_charge_without_and_with_the_hole_e": [-1.62, -1.02], "correction_for_the_hole's_images_already_included_eV": 2.89}}], "agreement_of_the_functionals": {"shifts_whose_sign_they_agree_on": 4, "shifts_whose_sign_they_disagree_on": 0, "their_mean_span": "0.04 eV, or 3% of the shifts' mean size"}, "clean_face's_top_atoms'_binding_energies_in_r²SCAN_eV": ["O bonded to H and Si, 0.0 Å deep: 536.60"], "structure": {"about": "In Å, with z along the outward normal. The atoms with lines are numbered, and the rest of the species and the slab's nearest atoms follow.", "cell_ang": [[10.872, 0.0, 0.0], [0.0, 10.872, 0.0], [0.0, 0.0, 25.0]], "atoms": ["Al1 0.00 0.00 0.00", "N2 0.94 -1.48 0.39", "N3 -1.80 -0.42 -0.24", "C4 -0.60 2.26 1.66", "O5 0.46 0.67 -1.76", "N 0.39 1.52 0.90", "C 1.71 2.03 1.16", "H -0.61 3.33 1.38", "H -1.61 1.87 1.48", "H -0.42 2.21 2.74", "H 2.46 1.50 0.56", "H 2.01 1.93 2.22", "H 1.79 3.10 0.92", "C 2.12 -1.51 1.22", "C 0.58 -2.81 -0.04", "H 3.01 -1.87 0.66", "H 1.99 -2.20 2.07", "H 2.35 -0.53 1.62", "H 0.39 -3.48 0.82", "H -0.33 -2.80 -0.64", "H 1.37 -3.29 -0.64", "C -2.46 -0.94 0.96", "C -2.66 0.56 -0.90", "H -1.82 -1.68 1.45", "H -3.41 -1.44 0.69", "H -2.70 -0.15 1.68", "H -2.17 0.96 -1.79", "H -2.93 1.41 -0.26", "H -3.60 0.09 -1.22", "H 0.89 1.54 -1.61", "H -2.15 -1.63 -1.15", "Si 0.70 0.04 -3.35", "H 5.28 0.68 -1.88", "H 2.78 -1.99 -1.90", "H 2.99 3.35 -1.14", "H -0.01 -4.90 -1.93", "O -2.61 -2.40 -1.70", "H 8.16 3.45 -1.89", "O 2.51 2.93 -1.86", "Si -0.38 -4.43 -3.30", "Si -2.11 -2.72 -3.21", "Si 5.01 1.05 -3.30", "Si 2.38 -1.69 -3.30", "Si 1.56 1.81 -4.64", "Si 7.77 3.78 -3.29", "Si -1.18 -0.90 -4.43", "Si 6.84 1.97 -4.47"]}, "run_times": ["the ground state of a slab in VASP, in PBEsol and then r²SCAN, with its answer to a field (112 atoms): 1,048 s on 16 vCPUs (AMD EPYC).", "the ground state of a slab in VASP, in PBEsol and then r²SCAN and then HSE06 (112 atoms): 1,198 s on 16 vCPUs (Intel Xeon).", "a core hole of a slab in VASP, in PBEsol and then r²SCAN, 5 runs (112 atoms): 323 to 403 s each on 16 vCPUs (AMD EPYC, Intel Xeon).", "a core hole of a slab in VASP, in PBEsol and then r²SCAN and then HSE06, 5 runs (112 atoms): 512 to 713 s each on 16 vCPUs (AMD EPYC)."]}